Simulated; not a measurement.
{"formula": "Y2CF2", "space_group": "P-3m1", "property": "relaxed structure and formation energy", "method": {"name": "r²SCAN", "program": "dft", "known_error": "On oxides and halides in our tests, it missed measured formation enthalpies by 0.07 eV per atom and volumes by 1% on average. Its competing phases and elements may have used any of our builds. Put on one zero, their energies agreed within 0.13 meV per atom in nine of ten, but about one magnetic run in fifty ended in another state."}, "notes": ["A learned potential took the relaxation's first steps, and DFT finished it. No distortion of lower symmetry was looked for, except any that an order of spins or orbitals brings, so the crystal may be unstable against one.", "The hull is built from a list of measured and predicted phases of these elements, in the same method. Most of those were relaxed by a learned potential and then loosely by DFT, which in a few left the potential's cell as it was.", "In our tests the cohesive energies of 22 transition metals missed by 0.4 eV per atom on average, and a compound carries its elements' errors in proportion.", "The formation energy is relative to hcp Y (ferromagnetic in r²SCAN, unlike the real metal; the moments lower that metal by about 40 meV per Y atom), graphite and F₂ molecules.", "Our list of phases has no other structure of this formula, so none was compared.", "The gap in r²SCAN is typically 20 to 30% too narrow, by our tests."], "values": {"formation_energy_eV_per_atom": -2.704, "energy_above_hull_meV_per_atom": 0, "cohesive_energy_eV_per_atom": 6.23, "band_gap_eV": 1.43, "gap_is_direct": false, "least_direct_gap_eV": 1.59, "density_g_per_cm3": 5.15, "volume_Å3_per_atom": 14.7, "magnetic_order": "none", "dimensions_of_bonding": 3, "is_polar": false, "nearest_neighbours_Å": {"Y–F": 2.38, "Y–C": 2.51}, "neighbours": {"Y": "4 F (3 at 2.38 and 1 at 2.52 Å) and 3 C at 2.51 Å", "C": "6 Y at 2.51 Å", "F": "4 Y (3 at 2.38 and 1 at 2.52 Å)"}, "shortest_distances_of_other_pairs_Å": {"Y–Y": 3.44}, "lowest_mixture_of_other_formulas": [{"formula": "YF3", "space_group": "Pnma", "share_of_atoms": 0.533, "formation_energy_eV_per_atom": -4.486, "structure_is_from": "the Materials Project"}, {"formula": "Y2C", "space_group": "R-3m", "share_of_atoms": 0.28, "formation_energy_eV_per_atom": -0.418, "structure_is_from": "the Materials Project"}, {"formula": "Y3C4", "space_group": "P4/mnc", "share_of_atoms": 0.187, "formation_energy_eV_per_atom": -0.475, "structure_is_from": "the Materials Project"}], "energy_above_that_mixture_meV_per_atom": -105}, "structure": {"cell": {"a": 3.664, "c": 6.322}, "sites": [["Y", "2d", "1/3", "2/3", 0.2141], ["C", "1a", 0, 0, 0], ["F", "2d", "1/3", "2/3", 0.6127]], "relaxed_in": "r²SCAN", "before_relaxation": {"source": "a calculated one from the Open Quantum Materials Database", "space_group": "P-3m1", "cell": {"a": 3.644, "c": 6.311}, "sites": [["Y", "2d", "1/3", "2/3", 0.2138], ["C", "1a", 0, 0, 0], ["F", "2d", "1/3", "2/3", 0.6116]]}}, "notes_on_the_results": {"notes": ["Through its 3 C and 4 F, Y shares edges with 12 Y, and corners with 3 Y.", "The relaxed crystal is itself among the listed phases, one built by analogy with a form of Ho₂CF₂.", "No moments survive from a start with parallel spins.", "The band gap is indirect, from A to M. The least direct gap lies at M."]}, "run_times": {"relaxation_and_ground_state": ["The learned potential PET-MAD, first guess at the structure, which DFT may not use (5 atoms): 15 s on 4 vCPUs (AMD EPYC).", "r²SCAN single point, 2 runs (5 atoms): 6 s (144 k-points, spin-polarised) and 8 s (600 k-points) on 4 vCPUs (AMD EPYC).", "r²SCAN relaxation (5 atoms, 144 k-points, 6 steps): 5 s on 4 vCPUs (AMD EPYC).", "r²SCAN single point with band energies, 3 runs (5 atoms, 196 k-points): from 5 s (bands at 36 k-points) to 6 s (bands at 125 k-points) on 4 vCPUs (AMD EPYC), summing to 16 s.", "Together these used 3.3 vCPU-minutes."]}}